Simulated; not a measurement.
{"formula": "BaSi2O5", "space_group": "Pnma", "property": "relaxed structure and formation energy", "method": {"name": "r²SCAN", "program": "dft", "known_error": "On oxides and halides in our tests, it missed measured formation enthalpies by 0.07 eV per atom and volumes by 1% on average. Its competing phases and elements may have used one too. Put on one zero, their energies agreed within 0.13 meV per atom in nine of ten, but about one magnetic run in fifty ended in another state."}, "notes": ["A learned potential took the relaxation's first steps, and DFT finished it. No distortion of lower symmetry was looked for, except any that an order of spins or orbitals brings, so the crystal may be unstable against one.", "The hull is built from a list of measured and predicted phases of these elements, in the same method. Most of those were relaxed by a learned potential and then loosely by DFT, which in a few left the potential's cell as it was.", "A label such as O1 counts that element's sites, in the structure's order.", "A crystal with this formula and space group has been made, but this one began from another, predicted structure, and needn't have the same arrangement of atoms.", "The formation energy is relative to bcc Ba, diamond Si and O₂ molecules.", "The gap in r²SCAN is typically 20 to 30% too narrow, by our tests."], "values": {"formation_energy_eV_per_atom": -3.081, "energy_above_hull_meV_per_atom": 94, "cohesive_energy_eV_per_atom": 6.28, "band_gap_eV": 5.53, "gap_is_direct": false, "least_direct_gap_eV": 5.58, "density_g_per_cm3": 3.59, "volume_Å3_per_atom": 15.82, "magnetic_order": "none", "dimensions_of_bonding": 3, "is_polar": false, "nearest_neighbours_Å": {"Si–O": 1.58, "Ba–O": 2.6}, "neighbours": {"Ba": "10 O at 2.60 to 3.52 Å [1 more O at 3.76 Å]", "Si": "4 O (1 at 1.58 and 3 at 1.64 Å) [SiO₄ tetrahedron, angles 102 to 114°]", "O1": "2 Si at 1.64 Å (147° apart) and 1 Ba at 3.07 Å", "O2": "2 Si at 1.64 Å (124° apart)", "O3": "1 Si at 1.58 Å and 3 Ba (1 at 2.60, 1 at 2.79 and 1 at 3.52 Å)"}, "shortest_distances_of_other_pairs_Å": {"Si–Si": 2.9, "Ba–Si": 3.66}, "lowest_mixture_of_other_formulas": [{"formula": "Ba2Si3O8", "space_group": "P2_1/c", "share_of_atoms": 0.812, "formation_energy_eV_per_atom": -3.201, "structure_is_from": "the Materials Project"}, {"formula": "SiO2", "space_group": "P3_221", "share_of_atoms": 0.188, "formation_energy_eV_per_atom": -3.021, "structure_is_from": "the Materials Project"}], "energy_above_that_mixture_meV_per_atom": 87}, "measured": ["Measured: density 3.73 g/cm³ (given as specific gravity).", "Measured: density 3.712 g/cm³ (sanbornite, single crystal).", "Measured: formation enthalpy -2553 kJ/mol (298 K, calorimetry).", "Measured: formation enthalpy -609 kcal/mol (298 K).", "Measured: formation enthalpy -585.5 kcal/mol (298 K).", "Measured: volume 15.05 Å³/atom (diffraction)."], "structure": {"cell": {"a": 5.115, "b": 7.469, "c": 13.249}, "sites": [["Ba", "4c", 0.1933, 0.25, 0.038], ["Si", "8d", 0.1892, 0.0391, 0.3019], ["O", "4c", 0.1532, 0.25, 0.2696], ["O", "8d", 0.1041, 0.0425, 0.7187], ["O", "8d", 0.2186, 0.5205, 0.9154]], "relaxed_in": "r²SCAN", "before_relaxation": {"source": "a calculated one from the Alexandria database", "space_group": "Pnma", "cell": {"a": 5.203, "b": 7.596, "c": 13.416}, "sites": [["Ba", "4c", 0.1911, 0.25, 0.0346], ["Si", "8d", 0.2019, 0.0418, 0.3012], ["O", "4c", 0.1695, 0.25, 0.2657], ["O", "8d", 0.0865, 0.0419, 0.7215], ["O", "8d", 0.2153, 0.5245, 0.9155]]}}, "notes_on_the_results": {"notes": ["Through its 10 O, Ba shares faces with 2 Si, edges with 6 Ba and 2 Si, and corners with 2 Ba and 4 Si. Through its 4 O, Si shares a face with 1 Ba, an edge with 1 Ba, and corners with 2 Ba and 3 Si (Si–O–Si 124 to 147°).", "The crystal lies 94 meV per atom above another structure of this formula, a measured one (COD 9000082) in space group Pnma too but with its atoms arranged differently. That structure has a formation energy of −3.175 eV per atom and 15.1 Å³ per atom, and is listed with 32 atoms in its primitive cell. On its own mesh of k-points, that structure's gap is 5.5 eV in r²SCAN.", "No moments survive from a start with parallel spins.", "The band gap is indirect, from a point near k = (0, 0.26, 0) to Γ. At their nearest, the two edges' k-points lie 0.22 Å⁻¹ apart. The least direct gap lies at Γ. Here k is in the reciprocal axes of the conventional cell."]}, "run_times": {"relaxation_and_ground_state": ["The learned potential PET-MAD, first guess at the structure, which DFT may not use (32 atoms): 20 s on 4 vCPUs (AMD EPYC).", "r²SCAN single point, 2 runs (32 atoms): 9 s (80 k-points) and 10 s (24 k-points, spin-polarised) on 16 vCPUs (AMD EPYC).", "r²SCAN relaxation (32 atoms, 24 k-points, 7 steps): 14 s on 16 vCPUs (AMD EPYC).", "r²SCAN single point with band energies, 2 runs (32 atoms, 24 k-points): 9 s (bands at 11 k-points) and 10 s (bands at 43 k-points) on 16 vCPUs (AMD EPYC).", "Together these used 15 vCPU-minutes."]}}